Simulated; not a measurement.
{"formula": "SnGe2Te2Se", "space_group": "Cmc2_1", "property": "one free layer's structure and bands, and the energy to peel it off the crystal", "method": {"name": "r²SCAN+rVV10, with HSE06 for the gap that is marked so", "program": "dft", "known_error": "In our tests its exfoliation energies lay within the wide scatter of measurements for three crystals and 35% under the one measurement for a fourth, the gaps of 11 monolayers were on average a fifth narrower than tunnelling spectra give on a substrate (which itself narrows them), and the ionisation energies of three dichalcogenides were within 0.15 eV of the usual values on a substrate, so that with the narrow gaps their affinities came out 0.4 to 0.6 eV too large, while wide-gap BN's ionisation energy was 1.5 eV too small. Those tests were all without HSE06."}, "notes": ["Here k is in the reciprocal vectors of the layer's cell.", "The layer's other figures leave out spin–orbit coupling.", "The layer was relaxed with about 14 Å of vacuum between its images, keeping its symmetry, and wasn't tested for distortions or unstable vibrations. Its cell is converged to about 0.3% by its stress, with any steps made between relaxations in fixed cells.", "The space group and the ground state are the bulk crystal's, as are the sizes of the errors in the later notes, though their warnings about the method hold for the layer too."], "caution": "Some of these results are doubtful; see the notes after them.", "structure": {"free_layer": {"layer_group_in_its_standard_setting": "pm2_1n", "cell": {"a": 6.201, "b": 11.546, "gamma": 90.0}, "columns": ["element", "x", "y", "height_Å"], "atoms": [["Sn", 0.5151, 0.5, -0.996], ["Sn", 0.0151, 0.0, 0.996], ["Ge", 0.4964, 0.1616, -0.853], ["Ge", 0.4964, 0.8384, -0.853], ["Ge", 0.9964, 0.3384, 0.853], ["Ge", 0.9964, 0.6616, 0.853], ["Te", 0.9564, 0.1743, -1.065], ["Te", 0.9564, 0.8257, -1.065], ["Te", 0.4564, 0.3257, 1.065], ["Te", 0.4564, 0.6743, 1.065], ["Se", 0.9713, 0.5, -0.818], ["Se", 0.4713, 0.0, 0.818]], "relaxed_in": "r²SCAN+rVV10"}, "bulk_crystal": {"cell": {"a": 11.629, "b": 11.333, "c": 6.115}, "sites": [["Sn", "4a", 0, 0.1656, 0], ["Ge", "8b", 0.1623, 0.3202, 0.4842], ["Te", "8b", 0.1735, 0.3507, 0.9551], ["Se", "4a", 0, 0.1726, 0.466]], "relaxed_in": "r²SCAN+rVV10", "starting_structure": "a calculated one from the Alexandria database"}}, "values": {"exfoliation_energy_meV_per_Å2": 12.7, "exfoliation_energy_meV_per_atom": 75, "exfoliation_energy_from_a_better_stacking_meV_per_Å2": 22.9, "layer_band_gap_eV": 1.67, "layer_gap_is_direct": false, "layer_least_direct_gap_eV": 1.79, "layer_valence_top_at": "a point near k = (0.41, 0.03)", "layer_conduction_bottom_at": "Γ", "layer_band_gap_hse06_eV": 2.01, "layer_band_gap_with_spin_orbit_eV": 1.65, "layer_ionisation_energy_eV": 5.17, "layer_electron_affinity_eV": 3.5, "layer_magnetic_order": "none", "layer_thickness_between_outermost_nuclei_Å": 2.13, "layer_strain_when_freed_percent": {"least": -0.7, "greatest": 1.4}, "layer_spacing_in_the_crystal_Å": 5.67, "shortest_contact_between_layers_Å": 3.74}, "ground_state": {"method": "r²SCAN+rVV10", "program": "dft", "energy_above_hull_meV_per_atom": 147, "magnetic_order": "none"}, "notes_on_the_results": {"notes": ["By an estimate from runs of rigid layers, the crystal would gain 10.2 meV/Å² by sliding its layers to another stacking.", "Where the edges lie is less sure than the gap, since other valleys may come close.", "In HSE06, by the DFT code, at the same positions and without spin–orbit coupling, the layer's gap is 2.01 eV, indirect by 0.14 eV. The crystal's gap in HSE06 is 0.83 eV.", "In the DFT code's r²SCAN+rVV10, the layer's gap is 1.65 eV with spin–orbit coupling and 1.67 eV without.", "The shortest contact between the crystal's layers is Ge–Te, which may be partly a chemical bond, unlike those in the van der Waals crystals of our tests.", "The remaining notes are on the crystal's structure and ground state.", "In r²SCAN+rVV10, a gap as narrow as this crystal's is often half the real one, or less."]}, "run_times": {"this_property": ["r²SCAN+rVV10 single point, 11 runs (12 atoms): from 18 s (6 k-points, cell with vacuum) to 60 s (105 k-points) on 4 vCPUs (AMD EPYC), summing to 6.8 min.", "r²SCAN+rVV10 single point, 39 runs (12 atoms, 105 k-points): 10 to 22 s each on 16 vCPUs (AMD EPYC), summing to 11 min.", "r²SCAN+rVV10 relaxation in a fixed cell, 4 runs (12 atoms, 15 k-points, cell with vacuum): from 15 s (6 steps) to 19 s (7 steps) on 16 vCPUs (AMD EPYC), summing to 68 s.", "r²SCAN+rVV10 single point with band energies, 8 runs (12 atoms, 8 k-points, cell with vacuum): from 19 s (bands at 20 k-points) to 31 s (bands at 40 k-points) on 16 vCPUs (AMD EPYC), summing to 3.3 min.", "HSE06 single point with band energies, 2 runs (12 atoms, bands at 5 k-points): 34 s (54 k-points) and 39 s (4 k-points, cell with vacuum) on 32 vCPUs (AMD EPYC).", "r²SCAN+rVV10+SOC single point with band energies (12 atoms, 6 k-points, bands at 13 k-points, cell with vacuum): 58 s on 16 vCPUs (AMD EPYC).", "Together these used 5.5 vCPU-hours."]}}